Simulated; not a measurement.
{"formula": "TaCoRhPd", "space_group": "Pmmm", "property": "electric field gradients and quadrupole couplings", "method": {"name": "r²SCAN", "program": "our DFT code", "known_error": "In our tests on 74 crystals, none a known magnet or with a U, 83 quadrupole couplings lay typically 10% from the measured ones, but small ones can be far off, and in four salts with nearly degenerate d orbitals Fe's Mössbauer splittings were mostly 1.6 to 3 times too large."}, "notes": ["The gradients are for atoms at rest. Vzz is the tensor's principal value of largest size. A coupling is the size of eQVzz/h, for the isotope's tabulated quadrupole moment Q (Stone, IAEA, INDC(NDS)-0833, 2021).", "Spin–orbit coupling is left out, which can move the gradients at and beside Ta. In our tests it moved some heavy elements' by next to nothing, and Bi's in Bi₂Se₃ by over half.", "The gradient at Pd is what is left of large parts that cancel. In our repeats of gradients over 0.3 × 10²¹ V/m² that passed our other checks, our DFT code's and VASP's sizes differed by over a quarter at 3 of 36 sites of Pd and 12 of 55 of Pt.", "The gradients are those of the magnetic state, whose order, uneven filling of the orbitals or slight distortion can give a site a gradient or an asymmetry that the structure's symmetry forbids. Where it makes a site's atoms differ, the largest is given. An NQR line leaves out the hyperfine field of that order, which would split it.", "The remaining notes are on the crystal's structure and ground state.", "r²SCAN puts the magnetic metals Cr, Fe and Co too low in energy beside many of their compounds, so one that has been made can seem unstable, most of all where that element is among its competing phases.", "r²SCAN can give a metal moments that are too large, or that the real one lacks, and can choose the wrong order."], "caution": "Some of these results are doubtful; see the notes after them.", "values": {"sites": {"Ta": {"Vzz_1e21_V_per_m2": 2.67, "asymmetry": 0.44, "isotope": "181Ta", "quadrupole_coupling_size_MHz": 205, "highest_NQR_line_MHz": 43.0}, "Co": {"Vzz_1e21_V_per_m2": -1.31, "asymmetry": 0.71, "Vzz_axis": "along c", "isotope": "59Co", "quadrupole_coupling_size_MHz": 13.3, "highest_NQR_line_MHz": 2.7}, "Rh": {"Vzz_1e21_V_per_m2": -3.9, "asymmetry": 0.12}, "Pd": {"Vzz_1e21_V_per_m2": 3.27, "asymmetry": 0.48, "isotope": "105Pd", "quadrupole_coupling_size_MHz": 52.2, "highest_NQR_line_MHz": 15.0}}}, "structure": {"cell": {"a": 3.743, "b": 3.822, "c": 3.918}, "sites": [["Ta", "1a", 0, 0, 0], ["Co", "1d", 0.5, 0, 0.5], ["Rh", "1f", 0.5, 0.5, 0], ["Pd", "1g", 0, 0.5, 0.5]], "relaxed_in": "r²SCAN", "starting_structure": "a calculated one from the Alexandria database"}, "ground_state": {"method": "r²SCAN", "program": "our DFT code", "energy_above_hull_meV_per_atom": 50, "magnetic_order": "antiferromagnetic"}, "notes_on_the_results": {"notes": ["By Löwdin's projections, Co's d orbitals hold 7.78 electrons, and dxy + dx²−y² − (dxz + dyz)/2 − dz² is −0.06, with z along the axis of Vzz. These counts move charge from anions to cations, so they compare only between sites with like neighbours, and to about 0.03 electron. A positive imbalance makes Vzz more positive, but uneven p orbitals, which aren't counted, often outweigh it.", "At Ta, Rh and Pd, a coarser mesh of k-points may change the gradient by up to a quarter, or by 0.04 × 10²¹ V/m² where it is small."]}, "run_times": {"this_property": ["Our DFT code, r²SCAN single point with electric field gradients, 2 runs (8 atoms, spin-polarised): 37 s (1,584 k-points) and 70 s (3,388 k-points) on 16 vCPUs (AMD EPYC).", "Our DFT code, r²SCAN single point (8 atoms, 1,872 k-points, spin-polarised): 54 s on 16 vCPUs (AMD EPYC).", "Together these used 43 vCPU-minutes."]}}